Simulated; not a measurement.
{"formula": "SrBiO3", "space_group": "R-3c", "property": "Seebeck coefficient against doping and temperature", "of": {"carriers": "holes"}, "method": {"name": "Boltzmann equation at a constant relaxation time, on HSE06's bands with spin–orbit coupling, as our own script fitted them to its levels and r²SCAN's", "program": "The DFT code and BoltzTraP2 26.3.1", "known_error": "In our tests on five undoped semimetals at 300 K, it had the wrong sign in two, and missed the measured coefficients by 8 to 79 μV/K, while it gave another, Fe₂VAl, a false gap of about 1 eV. In later tests with the DFT code on ScAs and WSi₂, whose bands overlap by over 1 eV, it had the right signs, and missed their small coefficients by up to 7 μV/K. Our only test on a doped crystal whose bands overlap by over 0.1 eV in r²SCAN was Cu₃SbSe₄, which is really a semiconductor, and there it missed measured coefficients by up to 370 μV/K."}, "notes": ["Each mass is that of one parabolic band with as many holes and the same conductivity or Seebeck coefficient. Those are of the holes alone, and count the undoped crystal's own among them.", "The values without an axis are for grains of all orientations side by side.", "While one sign of carrier conducts, the coefficient depends on how the relaxation time changes with energy, and not on its length. The second set of values has scattering in proportion to the density of states, which in doped crystals missed measurements by more, nearly always falling short, and sometimes had the wrong sign. Among undoped semimetals it had the measured sign in CoSi, NbP, NbAs, TaAs and ScAs, but on r²SCAN's bands not in Fe₂VAl.", "Doping only moves the Fermi level in the static crystal's bands, which is crude at 10²¹ per cm³. Phonon drag and polarons are left out, and whether the crystal can be so doped or so heated isn't calculated."], "caution": "Some of these results are doubtful; see the notes after them.", "structure": {"cell": {"a": 6.078, "c": 14.659}, "sites": [["Sr", "6a", 0, 0, 0.25], ["Bi", "6b", 0, 0, 0], ["O", "18e", 0.4115, 0, 0.25]], "relaxed_in": "r²SCAN", "starting_structure": "a calculated one from the Open Quantum Materials Database"}, "values": {"net_doping_per_cm3": [1e+18, 1e+19, 1e+20, 1e+21], "seebeck_coefficient_microvolt_per_K": {"300 K": [5, 5, 4, 3], "600 K": [7, 7, 7, 6], "900 K": [7, 7, 7, 7]}, "seebeck_coefficient_with_scattering_by_density_of_states_microvolt_per_K": {"300 K": [3, 3, 1, -2], "600 K": [3, 3, 3, 5], "900 K": [3, 3, 4, 11]}, "seebeck_coefficient_by_axis_microvolt_per_K": {"a": {"300 K": [4, 4, 4, 3], "600 K": [6, 6, 6, 5], "900 K": [6, 6, 6, 6]}, "c": {"300 K": [6, 6, 6, 4], "600 K": [10, 10, 10, 8], "900 K": [10, 10, 10, 10]}}, "conductivity_over_relaxation_time_1e18_per_ohm_m_s": {"300 K": [250, 250, 250, 260], "600 K": [250, 250, 250, 260], "900 K": [250, 250, 250, 260]}, "conductivity_over_relaxation_time_by_axis_1e18_per_ohm_m_s": {"a": {"300 K": [260, 260, 260, 270], "600 K": [260, 260, 260, 270], "900 K": [260, 260, 260, 270]}, "c": {"300 K": [240, 240, 250, 260], "600 K": [240, 240, 240, 260], "900 K": [240, 240, 240, 260]}}, "undoped_seebeck_coefficient_microvolt_per_K": {"300 K": 5, "600 K": 7, "900 K": 7}, "undoped_seebeck_coefficient_with_scattering_by_density_of_states_microvolt_per_K": {"300 K": 3, "600 K": 3, "900 K": 3}, "undoped_seebeck_coefficient_by_axis_microvolt_per_K": {"a": {"300 K": 4, "600 K": 6, "900 K": 6}, "c": {"300 K": 6, "600 K": 10, "900 K": 10}}, "undoped_conductivity_over_relaxation_time_1e18_per_ohm_m_s": {"300 K": 250, "600 K": 250, "900 K": 250}, "undoped_conductivity_over_relaxation_time_by_axis_1e18_per_ohm_m_s": {"a": {"300 K": 260, "600 K": 260, "900 K": 260}, "c": {"300 K": 240, "600 K": 240, "900 K": 240}}, "undoped_carriers_of_each_sign_per_cm3": {"300 K": 9e+20, "600 K": 9.4e+20, "900 K": 1e+21}, "fermi_level_below_the_valence_band_top_eV": {"300 K": [0.29, 0.29, 0.3, 0.39], "600 K": [0.29, 0.29, 0.3, 0.39], "900 K": [0.29, 0.29, 0.3, 0.39]}, "conductivity_mass_in_electron_masses": {"300 K": [0.23, 0.23, 0.24, 0.29], "600 K": [0.25, 0.25, 0.26, 0.3], "900 K": [0.27, 0.28, 0.28, 0.32]}, "seebeck_mass_in_electron_masses": {"300 K": [1.0, 1.0, 1.0, 0.91], "600 K": [1.1, 1.1, 1.1, 0.93], "900 K": [1.0, 1.0, 1.0, 0.92]}, "highest_power_factor_over_relaxation_time_1e10_W_per_m_K2_s": {"300 K": 0.55, "600 K": 1.4, "900 K": 1.5}, "doping_at_that_power_factor_per_cm3": {"300 K": 1e+17, "600 K": 1e+17, "900 K": 5e+20}, "seebeck_coefficient_at_that_power_factor_microvolt_per_K": {"300 K": 5, "600 K": 7, "900 K": 8}, "overlap_of_these_bands_eV": 0.92}, "ground_state": {"method": "r²SCAN", "program": "dft", "energy_above_hull_meV_per_atom": 48, "magnetic_order": "none"}, "notes_on_the_results": {"notes": ["The bands are r²SCAN's, corrected by a fit to HSE06's own levels at 49 k-points. Near the edges the fit misses a point that is left out of it by about 8 meV, on average.", "The bands have an overlap of 0.92 eV, against an overlap of 0.81 eV in r²SCAN with spin–orbit coupling. A narrow gap or an overlap can change much with the method, and these results with it.", "Within 0.3 eV of their top, the valence bands have maxima at a point near k = (0.25, 0.5, 0.5) (6 valleys). Here k is in the reciprocal axes of the conventional cell. Valleys with a barrier of under 15 meV between them count as one.", "BoltzTraP2 interpolated the bands from 677 k-points that symmetry leaves distinct, and misses further points in and around the overlap by about 12 meV.", "If the real crystal has a gap, even HSE06 may leave it too narrow or closed, since the structure was relaxed without one, which can move the bonds that set it.", "The undoped crystal's own electrons and holes change the coefficient by 10 μV/K or more up to 10²¹ per cm³ at 300 K, up to 10²¹ at 600 K and up to 10²¹ at 900 K, and the second set's often at heavier doping and lower temperature too. Those values hang on the overlap, and on giving electrons and holes the same relaxation time.", "The undoped values hang on the overlap, and the coefficient above all on the assumption that electrons and holes have the same relaxation time.", "The highest power factor is sought among the dopings of 10¹⁷ to 10²¹ per cm³ that give the coefficient the carriers' own sign, and leave the Fermi level within 0.5 eV of the overlap. At 300 and 600 K it is still rising at one of those limits. At 300, 600 and 900 K its coefficient is under 100 μV/K in size, so the carriers' own conduction of heat would leave a poor thermoelectric.", "The remaining notes are on the crystal's structure and ground state.", "The crystal lies 48 meV per atom above another structure of this formula, a measured one (COD 1008815) in space group P2_1/c.", "By the formula's charges, its Bi has a partly filled s shell, so in the real crystal those ions may split into two valences and open a gap. In our tests BaBiO₃, SrBiO₃ and BiO₂ were metals with one Bi site, but had gaps in lower forms with two."]}, "run_times": {"this_property": ["r²SCAN+SOC single point with band energies, 9 runs (10 atoms, 7×7×7 k-mesh): from 8 s (bands at 11 k-points) to 54 s (bands at 129 k-points) on 16 vCPUs, summing to 4.3 min.", "Gaussian-process model of a hybrid's correction to the bands, 3 runs: 1 s each on 4 vCPUs (Intel Xeon), summing to 3 s.", "HSE06+SOC single point with band energies, 2 runs (10 atoms, 3×3×3 k-mesh, light settings): 1.7 min (bands at 24 k-points) and 2.7 min (bands at 19 k-points) on 16 vCPUs (Intel Xeon).", "BoltzTraP2, band interpolation and Boltzmann transport (10 atoms, 2 bands, 677 irreducible k-points): 14 s on 4 vCPUs (Intel Xeon).", "BoltzTraP2, band interpolation and search for valleys (10 atoms, 2 bands, 677 irreducible k-points): 13 s on 4 vCPUs (Intel Xeon).", "Together these used 2.3 vCPU-hours."]}}